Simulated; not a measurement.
{"material": "amorphous SiO₂/largely crystalline HfO₂ with an oxide layer of Ce, at 10.9×10¹⁴ cations/cm²", "family": "thinner and thicker dipole layers between amorphous silica and largely crystalline hafnia", "design": {"dopant": "Ce", "codopant": null, "share": 50, "cations": 12}, "added_cations_1e14_per_cm2": {"Ce": 10.88}, "method": "Learned potentials made this structure. NEP89 quenched the two films, and PET-MAD relaxed them, and then, with every mass set to 25 u, melted the middle of the stack at 5000 K, held it at 3200 K for 4.5 ps, cooled it to 1400 K in 9 ps and then to 100 K, and relaxed it. r²SCAN at 500 eV (PAW, Γ point, dipole correction) then relaxed it for up to 12 steps, towards 0.12 eV/Å. Atoms tagged 0 stayed where the potentials put them, and those tagged 2 moved as one body. The undoped stacks' and crystalline oxides' values were calculated beforehand in the DFT code, with the same PAW files. A threshold shift is the vacuum step of a blank, which is the same stack with a layer of HfO₂, less this stack's. The blank's layer has as many cations as this one. What HSE06 adds to the blank is taken from a blank with eight. No cell was tested for whether bonds still join the silica to the hafnia.", "check_against_measurements": "At this dose the method failed its check. With La, Al and Y, mean shifts from the blank were 0.37 V off, where predicting no shift gives 0.29, though the three came out in the measured order. From the stack with no layer, which wasn't the check's zero, they were 0.20 V off. The measured values were interpolated or scaled from other doses, and the other elements and quantities are unchecked at this one. No measured shift was compared for Ce.", "limits": "There is no silicon channel, gate metal or fixed charge, and the layer was put at the interface by hand. The potentials have no explicit long-range electrostatics. PET-MAD's energies favour large dipoles more than r²SCAN's do, so it probably exaggerates differences between layers. The slab's free faces can set its gap. The melt's height is fixed by an assumed volume for each oxide, which the added thickness mostly repeats.", "note": "This is one small glass. Its step scatters from glass to glass by 0.6 to 1.2 V, depending on the layer, so only the mean of many is a prediction. A state's shares are as the DFT code divides it among the atoms, and another division would give other shares.", "zero_of_the_shifts": "The blank only adds HfO₂ to HfO₂, which should shift nothing, yet its vacuum step lies 0.41 ± 0.05 V from that of the stack with no layer, for an unknown cause. So the zero of these shifts is unsure by about that much, and those from the blank were mostly more negative than the measured ones.", "threshold_shift_of_all_cells_V": {"mean": -0.742, "standard_error": 0.063, "cells": 125, "mean_from_the_stack_with_no_layer": -0.341}, "r2SCAN": {"vacuum_step_hafnia_less_silica_eV": -1.485, "slab_gap_eV": 1.571, "highest_filled_state_shares": {"Si": 0.0, "O": 0.89, "Hf": 0.01, "Ce": 0.09}, "lowest_empty_state_shares": {"Si": 0.0, "O": 0.03, "Hf": 0.0, "Ce": 0.97}, "threshold_shift_V": -0.765, "largest_force_left_eV_per_angstrom": 0.108, "dopants": {"Ce": {"effective_coordination_number": 4.74, "oxygen_bond_angstrom": 2.216, "share_of_its_oxygens_on_Si": 0.35, "share_of_its_oxygens_on_Hf": 0.45}}, "Si_O_Si_bridges": 41, "oxygens_on_one_Si": 15, "O_O_bonds": 0}, "structure_from_the_learned_potentials": {"cell_angstrom": [10.5, 10.5, 31.0], "elements": "Si O O O O Si Si O O O Si O Si O O Si Si O Si Si O O O O O O O Si O O Si O O O O O O O Si O Si Si O O Si O Si O O O O Si O O O O Si O O O Si O O Si O O Si O O Si Si Si O Hf Hf O O O O O O O O Hf O Hf O O O O O Hf O Hf O Hf O O O O O Hf Hf O O Hf Hf O O O O O Hf Hf O O O O Hf Hf O O O O Hf Hf O O O O Hf Hf O O Hf Hf O Hf Hf O O O Hf O O O O O Ce Ce Ce O O O O Ce Ce O O O O O Ce O O O O Ce O Ce O O Ce O Ce Ce O O Ce O", "tags": "000001011011011100101010101100101100001101100101011011011110000110100100221222121111112221212121122121112212111222111122122112111222222112212211111111111111111111111111111111111111", "positions_angstrom": [[2.89, 8.423, 5.704], [7.888, 6.806, 6.052], [8.286, 2.009, 7.03], [9.665, 8.575, 5.556], [4.387, 8.602, 5.128], [9.691, 8.95, 10.871], [6.776, 9.222, 8.585], [2.036, 8.078, 9.856], [3.393, 3.609, 10.447], [8.072, 8.752, 7.721], [4.034, 7.103, 17.63], [0.323, 5.917, 10.251], [1.938, 3.24, 6.771], [9.391, 7.899, 9.671], [4.649, 3.138, 12.683], [9.316, 6.256, 9.692], [1.843, 8.073, 8.245], [3.144, 2.26, 6.291], [6.912, 5.634, 11.707], [1.388, 6.0, 6.246], [5.522, 9.968, 11.626], [4.971, 0.527, 5.538], [5.477, 3.018, 18.238], [1.742, 9.541, 5.346], [5.739, 2.272, 10.516], [8.966, 5.626, 8.24], [5.674, 4.896, 10.958], [4.846, 3.516, 11.15], [0.643, 9.047, 7.704], [0.4, 2.81, 6.466], [10.174, 1.446, 10.145], [2.182, 4.626, 6.008], [8.641, 7.155, 14.083], [7.315, 4.761, 13.03], [7.006, 9.18, 5.293], [5.868, 2.868, 5.983], [1.496, 6.551, 7.777], [10.315, 5.756, 5.948], [8.865, 8.358, 17.151], [6.425, 8.406, 9.9], [8.16, 8.385, 6.127], [8.172, 8.668, 14.332], [10.467, 10.374, 10.668], [10.125, 0.452, 6.076], [8.85, 5.644, 6.617], [6.453, 7.155, 12.047], [0.329, 9.528, 6.166], [8.926, 2.115, 18.38], [4.987, 1.571, 8.042], [8.753, 1.873, 10.723], [10.419, 8.669, 16.842], [9.874, 1.693, 7.048], [6.979, 0.405, 9.047], [9.269, 9.814, 13.944], [2.157, 7.042, 5.268], [8.233, 5.73, 10.749], [6.624, 8.724, 11.629], [0.872, 2.473, 10.557], [8.222, 9.318, 11.464], [5.635, 9.435, 7.458], [4.702, 1.822, 6.45], [6.578, 3.609, 8.344], [3.113, 8.473, 7.321], [1.252, 7.03, 10.99], [3.697, 7.722, 16.137], [1.97, 3.516, 8.356], [2.286, 2.665, 9.742], [10.328, 1.296, 8.532], [8.047, 4.34, 6.152], [6.23, 1.904, 9.023], [7.188, 3.207, 6.874], [5.518, 9.542, 5.845], [3.54, 2.18, 24.044], [0.04, 0.71, 25.437], [1.94, 8.771, 16.619], [7.036, 2.18, 24.049], [5.285, 4.668, 25.814], [5.291, 7.109, 25.865], [6.832, 8.894, 20.258], [5.292, 9.917, 25.81], [1.828, 6.097, 21.927], [8.757, 6.097, 21.819], [8.826, 8.863, 22.11], [3.586, 10.14, 21.8], [1.955, 10.276, 17.924], [0.037, 5.025, 21.741], [0.037, 4.708, 23.857], [0.034, 7.431, 24.052], [0.045, 9.959, 23.853], [5.215, 0.85, 21.79], [1.792, 9.914, 25.808], [5.224, 7.501, 20.592], [3.537, 4.709, 23.858], [3.566, 4.875, 21.733], [0.038, 2.183, 24.051], [7.027, 4.957, 21.744], [7.065, 1.04, 20.07], [3.538, 7.429, 24.054], [8.786, 4.668, 25.812], [8.734, 3.58, 22.202], [7.042, 7.427, 24.046], [1.641, 2.462, 20.4], [1.88, 7.488, 20.397], [3.626, 6.222, 20.192], [1.792, 1.856, 25.86], [3.541, 0.71, 25.435], [5.38, 2.355, 20.258], [8.784, 7.112, 25.872], [5.301, 6.077, 22.079], [7.845, 8.771, 15.939], [7.121, 3.635, 20.152], [3.544, 9.954, 23.853], [7.038, 5.961, 25.441], [8.786, 3.298, 24.339], [5.358, 3.549, 22.115], [1.746, 8.813, 22.214], [10.467, 3.619, 20.302], [0.153, 6.322, 20.077], [7.037, 0.712, 25.44], [8.788, 8.548, 24.337], [5.317, 8.803, 22.257], [1.786, 4.664, 25.813], [8.792, 9.92, 25.805], [3.521, 3.322, 20.328], [8.788, 2.308, 20.456], [1.787, 8.545, 24.336], [8.537, 6.925, 17.817], [9.878, 1.798, 13.319], [1.724, 2.303, 18.38], [5.286, 1.861, 25.867], [5.287, 3.3, 24.339], [5.291, 8.546, 24.338], [1.782, 7.106, 25.866], [7.039, 9.957, 23.856], [0.033, 5.96, 25.442], [7.048, 10.253, 21.769], [1.756, 3.602, 22.195], [1.789, 3.298, 24.337], [3.535, 5.959, 25.444], [0.235, 8.874, 20.128], [8.786, 1.86, 25.866], [7.039, 4.705, 23.858], [0.074, 10.132, 21.703], [1.991, 0.843, 21.6], [2.744, 0.522, 12.695], [5.298, 0.038, 16.58], [2.828, 10.401, 15.509], [7.353, 4.464, 15.943], [4.71, 10.389, 14.309], [3.432, 1.448, 17.276], [2.85, 6.858, 14.028], [4.75, 5.66, 17.516], [6.848, 9.171, 13.489], [4.505, 0.76, 19.186], [0.273, 8.112, 11.776], [5.506, 3.692, 14.53], [8.844, 7.538, 20.11], [8.525, 9.517, 18.281], [0.006, 1.065, 20.169], [5.127, 8.035, 18.431], [6.813, 6.208, 20.001], [2.383, 6.478, 11.919], [6.252, 10.072, 18.318], [0.393, 1.135, 15.864], [3.539, 8.78, 20.385], [4.29, 5.421, 14.394], [4.181, 2.281, 15.453], [9.136, 5.121, 14.51], [0.494, 5.374, 14.532], [8.07, 1.076, 12.703], [8.79, 0.854, 21.933], [2.474, 7.395, 18.209], [10.396, 0.746, 17.917], [1.451, 8.384, 14.659], [3.4, 10.072, 11.081], [6.64, 4.736, 17.97], [2.863, 1.126, 9.705], [3.938, 8.702, 13.335], [0.805, 0.266, 14.083], [6.506, 1.552, 13.999]]}, "structure_after_r2SCAN": {"cell_angstrom": [10.5, 10.5, 31.0], "elements": "Si O O O O Si Si O O O Si O Si O O Si Si O Si Si O O O O O O O Si O O Si O O O O O O O Si O Si Si O O Si O Si O O O O Si O O O O Si O O O Si O O Si O O Si O O Si Si Si O Hf Hf O O O O O O O O Hf O Hf O O O O O Hf O Hf O Hf O O O O O Hf Hf O O Hf Hf O O O O O Hf Hf O O O O Hf Hf O O O O Hf Hf O O O O Hf Hf O O Hf Hf O Hf Hf O O O Hf O O O O O Ce Ce Ce O O O O Ce Ce O O O O O Ce O O O O Ce O Ce O O Ce O Ce Ce O O Ce O", "tags": "000001011011011100101010101100101100001101100101011011011110000110100100221222121111112221212121122121112212111222111122122112111222222112212211111111111111111111111111111111111111", "positions_angstrom": [[2.89, 8.423, 5.704], [7.888, 6.806, 6.052], [8.286, 2.009, 7.03], [9.665, 8.575, 5.556], [4.387, 8.602, 5.128], [9.678, 8.988, 10.888], [6.776, 9.222, 8.585], [2.02, 8.091, 9.855], [3.403, 3.623, 10.448], [8.072, 8.752, 7.721], [4.123, 7.337, 17.614], [0.303, 5.954, 10.268], [1.938, 3.24, 6.771], [9.386, 7.944, 9.678], [4.696, 3.219, 12.691], [9.303, 6.298, 9.681], [1.843, 8.073, 8.245], [3.144, 2.26, 6.291], [6.89, 5.71, 11.698], [1.388, 6.0, 6.246], [5.532, 10.046, 11.6], [4.971, 0.527, 5.538], [5.585, 3.289, 18.256], [1.742, 9.541, 5.346], [5.752, 2.313, 10.514], [8.966, 5.626, 8.24], [5.668, 4.953, 10.945], [4.86, 3.556, 11.142], [0.643, 9.047, 7.704], [0.4, 2.81, 6.466], [10.175, 1.487, 10.133], [2.182, 4.626, 6.008], [8.659, 7.31, 14.029], [7.3, 4.851, 13.034], [7.006, 9.18, 5.293], [5.868, 2.868, 5.983], [1.496, 6.551, 7.777], [10.315, 5.756, 5.948], [8.935, 8.608, 17.168], [6.424, 8.425, 9.912], [8.16, 8.385, 6.127], [8.182, 8.813, 14.312], [10.427, 10.429, 10.707], [10.125, 0.452, 6.076], [8.85, 5.644, 6.617], [6.414, 7.22, 12.067], [0.329, 9.528, 6.166], [9.025, 2.394, 18.418], [4.987, 1.571, 8.042], [8.757, 1.953, 10.704], [10.488, 8.937, 16.884], [9.874, 1.693, 7.048], [6.981, 0.414, 9.061], [9.27, 9.962, 13.905], [2.157, 7.042, 5.268], [8.207, 5.798, 10.743], [6.611, 8.782, 11.624], [0.877, 2.504, 10.555], [8.21, 9.344, 11.492], [5.635, 9.435, 7.458], [4.702, 1.822, 6.45], [6.578, 3.609, 8.344], [3.113, 8.473, 7.321], [1.241, 7.07, 10.991], [3.775, 7.952, 16.115], [1.97, 3.516, 8.356], [2.295, 2.675, 9.744], [10.328, 1.296, 8.532], [8.047, 4.34, 6.152], [6.231, 1.917, 9.019], [7.188, 3.207, 6.874], [5.518, 9.542, 5.845], [3.638, 2.442, 24.08], [0.137, 0.972, 25.473], [2.011, 9.0, 16.641], [7.134, 2.442, 24.084], [5.383, 4.929, 25.85], [5.389, 7.37, 25.9], [6.906, 9.155, 20.271], [5.39, 10.179, 25.846], [1.933, 6.363, 21.973], [8.85, 6.357, 21.844], [8.913, 9.12, 22.122], [3.674, 10.376, 21.843], [2.037, 10.51, 17.931], [0.138, 5.292, 21.778], [0.135, 4.97, 23.892], [0.132, 7.693, 24.087], [0.143, 10.221, 23.888], [5.291, 1.1, 21.782], [1.89, 10.176, 25.844], [5.313, 7.744, 20.623], [3.635, 4.97, 23.894], [3.658, 5.125, 21.768], [0.136, 2.444, 24.086], [7.125, 5.216, 21.786], [7.161, 1.293, 20.1], [3.636, 7.691, 24.09], [8.884, 4.929, 25.848], [8.825, 3.84, 22.232], [7.14, 7.689, 24.081], [1.728, 2.722, 20.439], [1.974, 7.743, 20.438], [3.716, 6.47, 20.228], [1.89, 2.118, 25.896], [3.638, 0.972, 25.471], [5.48, 2.62, 20.296], [8.882, 7.374, 25.907], [5.396, 6.335, 22.114], [7.914, 8.926, 15.93], [7.208, 3.898, 20.179], [3.642, 10.216, 23.889], [7.136, 6.223, 25.477], [8.884, 3.559, 24.375], [5.46, 3.801, 22.14], [1.844, 9.069, 22.236], [10.559, 3.888, 20.336], [0.26, 6.585, 20.119], [7.135, 0.974, 25.475], [8.885, 8.809, 24.372], [5.415, 9.056, 22.285], [1.883, 4.926, 25.848], [8.89, 10.182, 25.84], [3.618, 3.566, 20.353], [8.879, 2.57, 20.502], [1.885, 8.807, 24.372], [8.633, 7.183, 17.861], [9.87, 1.922, 13.323], [1.791, 2.538, 18.426], [5.384, 2.122, 25.902], [5.385, 3.561, 24.375], [5.389, 8.807, 24.373], [1.88, 7.368, 25.902], [7.136, 10.219, 23.892], [0.131, 6.222, 25.478], [7.136, 10.503, 21.801], [1.852, 3.863, 22.222], [1.887, 3.56, 24.372], [3.633, 6.221, 25.48], [0.319, 9.148, 20.149], [8.884, 2.122, 25.902], [7.137, 4.967, 23.893], [0.163, 10.388, 21.738], [2.099, 1.093, 21.608], [2.743, 0.691, 12.69], [5.337, 0.239, 16.571], [2.883, 10.607, 15.502], [7.4, 4.7, 15.955], [4.746, 10.568, 14.355], [3.472, 1.7, 17.3], [2.817, 7.009, 14.036], [4.81, 5.881, 17.501], [6.812, 9.262, 13.52], [4.617, 1.028, 19.163], [0.278, 8.163, 11.782], [5.531, 3.876, 14.523], [8.933, 7.8, 20.145], [8.563, 9.788, 18.259], [0.085, 1.335, 20.232], [5.224, 8.25, 18.428], [6.909, 6.463, 20.028], [2.364, 6.533, 11.944], [6.308, 10.324, 18.357], [0.472, 1.327, 15.896], [3.648, 9.038, 20.4], [4.289, 5.58, 14.387], [4.194, 2.483, 15.455], [9.154, 5.296, 14.493], [0.527, 5.593, 14.516], [8.07, 1.164, 12.664], [8.867, 1.113, 21.98], [2.575, 7.638, 18.213], [10.461, 0.978, 17.977], [1.464, 8.596, 14.702], [3.386, 10.088, 11.162], [6.735, 5.007, 18.011], [2.863, 1.128, 9.747], [3.848, 8.897, 13.242], [0.829, 0.456, 14.103], [6.522, 1.652, 13.994]]}, "run_times": ["melt and quench of 2 cells with the learned potential PET-MAD, 64 runs (180 atoms): 2,544 to 5,465 s each on 4 vCPUs (AMD EPYC, Intel Xeon).", "r²SCAN relaxation, 127 runs (180 atoms): 558 to 12,392 s each on 16 vCPUs (AMD EPYC, Intel Xeon).", "HSE06 single point, 4 runs (180 atoms): 775 to 987 s each on 16 vCPUs (AMD EPYC, Intel Xeon)."]}